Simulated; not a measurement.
{"formula": "TiW7", "space_group": "Im-3m", "property": "shifts of the vibrations at Γ with pressure", "method": {"name": "harmonic modes at Γ, from force constants by perturbation theory in r²SCAN, in cells with 2% less and more volume, with the shape and atoms relaxed", "program": "The DFT code, with our own scripts for the modes and their slopes", "known_error": "In our only test on a metal, Sb, the slope was nearly twice the measured one, while in 14 insulators without moments, half of 62 measured slopes, all under 10 cm⁻¹ per GPa, were met within 0.4."}, "notes": ["A Grüneisen parameter is −d ln ν/d ln V, and a slope is that times the frequency over the bulk modulus, both at zero pressure and 0 K.", "In our tests, two codes' Grüneisen parameters differed by up to 0.15 for lines above 170 cm⁻¹, and mostly by up to 0.4 for those from 90 to 150, and none under 90 was compared. For a line near 90 cm⁻¹ that pressure softens fast, they were −5.9 and −4.4.", "The k-points can move a metal's low modes far: in our tests a denser mesh raised one by half in one metal, and made a large imaginary one real in another.", "The values leave out spin–orbit coupling."], "caution": "Some of these results are doubtful; see the notes after them.", "structure": {"cell": {"a": 6.325}, "sites": [["Ti", "2a", 0, 0, 0], ["W", "6b", 0, 0.5, 0.5], ["W", "8c", 0.25, 0.25, 0.25]], "relaxed_in": "r²SCAN", "starting_structure": "an ordered model of a disordered alloy, made by putting other elements into a structure from the Materials Project or the Crystallography Open Database and relaxing it with the learned potential PET-OMat"}, "values": {"highest_mode_slope_cm-1_per_GPa": 1.7, "highest_mode_gruneisen_parameter": 1.56, "least_gruneisen_parameter_of_modes_from_50_cm-1": 1.0, "modes": [{"frequency_cm-1": 147, "symmetry": "Eu", "allowed_in": "neither Raman nor infrared", "gruneisen_parameter": 1.9, "slope_cm-1_per_GPa": 0.9, "kinetic_energy_and_motion": "W 100%"}, {"frequency_cm-1": 152, "symmetry": "T1u", "allowed_in": "infrared", "gruneisen_parameter": 1.2, "slope_cm-1_per_GPa": 0.6, "kinetic_energy_and_motion": "W 100%"}, {"frequency_cm-1": 152, "symmetry": "T2u", "allowed_in": "neither Raman nor infrared", "gruneisen_parameter": 1.0, "slope_cm-1_per_GPa": 0.5, "kinetic_energy_and_motion": "W 100%"}, {"frequency_cm-1": 165, "symmetry": "A2u", "allowed_in": "neither Raman nor infrared", "gruneisen_parameter": 1.1, "slope_cm-1_per_GPa": 0.7, "kinetic_energy_and_motion": "W 100%"}, {"frequency_cm-1": 165, "symmetry": "T1u", "allowed_in": "infrared", "gruneisen_parameter": 1.8, "slope_cm-1_per_GPa": 1.0, "kinetic_energy_and_motion": "W 94%"}, {"frequency_cm-1": 203, "symmetry": "T1u", "allowed_in": "infrared", "gruneisen_parameter": 2.09, "slope_cm-1_per_GPa": 1.5, "kinetic_energy_and_motion": "W 100%"}, {"frequency_cm-1": 212, "symmetry": "T2u", "allowed_in": "neither Raman nor infrared", "gruneisen_parameter": 2.4, "slope_cm-1_per_GPa": 1.8, "kinetic_energy_and_motion": "W 100%"}, {"frequency_cm-1": 316, "symmetry": "T1u", "allowed_in": "infrared", "gruneisen_parameter": 1.56, "slope_cm-1_per_GPa": 1.7, "kinetic_energy_and_motion": "Ti 91%"}], "bulk_modulus_GPa": 289}, "ground_state": {"method": "r²SCAN", "program": "dft", "energy_above_hull_meV_per_atom": 7, "magnetic_order": "none"}, "notes_on_the_results": {"notes": ["If it's really a metal, free electrons largely hide the infrared lines.", "A separate calculation of its harmonic spectrum, by frozen waves, found no imaginary mode at its own wavevectors.", "The remaining notes are on the crystal's structure and ground state.", "The crystal lies 7 meV per atom above another structure of this formula, one from OQMD in space group P4/mmm."]}, "run_times": {"this_property": ["r²SCAN relaxation in a fixed cell, 3 runs (8 atoms, 9×9×9 k-mesh, 1 step): 8 to 10 s each on 4 vCPUs (AMD EPYC), summing to 26 s.", "r²SCAN DFPT Γ-point phonons with their ground state, 3 runs (8 atoms, 9×9×9 k-mesh): 2.6 to 3.6 min each on 16 vCPUs (AMD EPYC), summing to 9.5 min.", "Together these used 2.6 vCPU-hours."]}}